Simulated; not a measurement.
{"fragment": "CH2CH2I", "formula": "C2H4I", "face": "Rh(111)", "about": "Part of a network of reactions for the thermal atomic layer deposition of Rh on itself. The slab was cut from the crystal at rev-vdW-DF2's lattice (a = 3.811 Å), and is 6.6 Å thick, with its lowest 50% of atoms held. In rev-vdW-DF2's tests of this slab with Cl, CO and an adatom, a finer k-mesh than the energies' moved an energy of adsorption by up to 0.01 eV (0.6%), a wider cell (where the site was the same) by 0.04 eV (2.1%), and more held layers by 0.06 eV (3.0%), where the percentages are of those energies' mean size. The clean slab has no moment in rev-vdW-DF2, but r²SCAN+rVV10 has a magnetic state that is 3 meV an atom lower, which isn't used.", "method": "Plane-wave PAW DFT. rev-vdW-DF2 made the structures and vibrations, from starts that learned potentials proposed, and r²SCAN+rVV10, optB88-vdW and RPBE are single points on those structures. optB88-vdW is close kin to rev-vdW-DF2, so their agreement shows little, and RPBE has no dispersion, so it binds large fragments too weakly. A star marks what is adsorbed. Each fragment is alone in its cell on a clean face, where a film that grows is crowded and rough. Energies are electronic, with no zero-point energy unless they say so. The slab is Rh64, with its lowest 32 atoms held, in a cell of 1.01 nm² by 25 Å, with a dipole correction. Its k-mesh is 2×2 shifted for structures and 3×3 shifted for energies, which are extrapolated from a Gaussian smearing of 0.2 eV. Each energy had a search for lower electronic states. rev-vdW-DF2's also tested for a magnet, and the other methods have spin only where it found one. Free molecules and solids were relaxed in rev-vdW-DF2 too, in cells and meshes of their own, and each method has one cutoff for them and the slab. Atoms count as bonded within 1.22 times the sum of their covalent radii plus 0.1 Å, and hollows of different stacking aren't told apart. Wavenumbers are with the slab held still, so by the reduced mass the stretch of a bond to one of its atoms is too low, by up to about half where that atom is much the lighter.", "search": "The learned potential PET-MAD relaxed 112 starts, which were made by docking it at random sites. It then tried 64 changes to the lowest. Another learned potential relaxed 144 more starts. DFT relaxed 5 of the proposed structures.", "known_errors": ["Against 9 binding energies of H, O and small molecules on Ru, Rh and Ir, derived from measurements, the mean absolute error was 0.33 eV (29% of the mean size) in rev-vdW-DF2, 0.49 (43%) in r²SCAN+rVV10, 0.33 (29%) in optB88-vdW and 0.29 (25%) in RPBE. In rev-vdW-DF2, all of them were too strong. RPBE's error is mostly that of NH₃ and two alkanes, which it binds too weakly or not at all. In rev-vdW-DF2, 7 differences between them of over 0.2 eV (0.61 on average) were 25% off, and 100% had the right sign. So rev-vdW-DF2 missed our pass mark (0.2 eV and 25%, with differences under 50% off and 85% right in sign). Trends between faces are barely tested. No measured case had a halogen, a precursor or a large ligand, or was on Mo or a compound.", "A random 75 early fragments were searched again, about three times as hard and from another seed. In rev-vdW-DF2 that found a state over 0.1 eV lower (3% of a mean formation energy) in 6 of them, by at most 0.8 eV. The larger ones among them had had about 50 to 65 starts on PET-MAD, where later ones have 112."], "first_starts_that_became_something_else_on_PET-MAD": {"C2H4* + I*": 13}, "run_times": ["a search for a fragment's poses with the learned potential PET-MAD (71 atoms): 422 s on 16 vCPUs (AMD EPYC).", "relaxations with a learned potential, and not DFT (71 atoms): 17 s on one shared H100.", "rev-vdW-DF2 relaxation of a slab, 6 runs (64 to 71 atoms): 27 to 396 s each on 16 vCPUs (AMD EPYC).", "rev-vdW-DF2 single point on a slab, with a search for lower electronic states, 2 runs (64 atoms): 18 to 247 s each on 16 vCPUs (AMD EPYC).", "r²SCAN+rVV10 single point on a slab, with a search for lower electronic states (64 atoms): 101 s on 16 vCPUs (AMD EPYC).", "optB88-vdW single point on a slab, with a search for lower electronic states (64 atoms): 40 s on 16 vCPUs (AMD EPYC).", "RPBE single point on a slab, with a search for lower electronic states (64 atoms): 29 s on 16 vCPUs (AMD EPYC)."]}